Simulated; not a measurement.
{"formula": "Ba2Ga4Al", "space_group": "P2_1/m", "property": "orbital make-up of the electronic states", "method": {"name": "r²SCAN, with Löwdin's projections of the states", "program": "our DFT code", "known_error": "In our tests on 61 crystals, our DFT code and VASP agreed within 0.05 eV on a centre and 1 point on a share nine times in ten, but another choice of orbitals often changes a share by 10 to 60% of itself, and typically moves a centre by 0.1 eV, or by 0.3 for an early metal's d and 0.7 for a metal's p."}, "notes": ["Our DFT code projects the states on free atoms' orbitals, made orthogonal by Löwdin's method, and our own script averages over energy, so counts and shares are approximate.", "A shell's centre is the mean energy of the middle 80% of its filled states, over all its element's atoms, and its marks are the means around their 10% and 90% points. Its count includes its share of the bonds, so a formally empty shell has one too.", "Energies are from the Fermi level, and states are counted down to −17 eV. A shell may have gaps between its marks, so its centre is a mean and needn't be a level. Weight in a distant band can pull a mark far out, and the centre too.", "Densities of states are of both spins, and are converged to about 5%, except beside narrow peaks and in dips. Those at the Fermi level are averaged over about 0.1 eV, so beside a steep edge they take in its tail.", "The rest of the states lies in shells that aren't named, such as most elements' outer s, or in no orbital, as between the atoms. Most metals' empty p shells aren't projected on, so their neighbours' counts and shares take in part of that weight.", "The empty d shell of Ba is projected on for the shares, and not for the counts.", "The d shell of Ba is wide enough to take in part of the neighbours' states, so its weight at the Fermi level can be too high.", "These states are calculated without spin–orbit coupling, which would split Ba 5p."], "values": {"filled_shells": {"Ba 5p": {"electrons_per_atom": 5.9, "centre_eV": -13.68, "lower_mark_eV": -14.1, "upper_mark_eV": -12.6}, "Ga 4s": {"electrons_per_atom": 1.2, "centre_eV": -6.07, "lower_mark_eV": -8.7, "upper_mark_eV": -2.7}, "Ga 4p": {"electrons_per_atom": 2.4, "centre_eV": -2.53, "lower_mark_eV": -8.2, "upper_mark_eV": -0.5}, "Al 3p": {"electrons_per_atom": 2.3, "centre_eV": -2.6, "lower_mark_eV": -7.6, "upper_mark_eV": -0.6}}, "states_at_the_fermi_level_per_eV_per_atom": 0.38, "mean_states_per_eV_per_atom_in_ranges_from_the_fermi_level": {"−1.5 to 0 eV": 0.53, "−0.3 to 0 eV": 0.45, "0 to 0.3 eV": 0.36, "0 to 1.5 eV": 0.44}, "shares_at_the_fermi_level_percent": {"Ga 4p": 44, "Ba 5d": 29, "Al 3p": 14, "Ga 4s": 7, "the rest": 6}, "states_at_the_fermi_level_per_eV_per_atom_of_its_element": {"Ba 5d": 0.38, "Ga 4s": 0.046, "Ga 4p": 0.29, "Al 3p": 0.38}}, "structure": {"cell": {"a": 6.407, "b": 6.629, "c": 8.955, "beta": 109.1}, "sites": [["Ba", "2e", 0.1123, 0.25, 0.3938], ["Ba", "2e", 0.7486, 0.25, 0.974], ["Ga", "2e", 0.3002, 0.25, 0.0958], ["Ga", "2e", 0.708, 0.25, 0.5881], ["Ga", "4f", 0.4257, 0.5325, 0.689], ["Al", "2e", 0.1714, 0.25, 0.7802]], "relaxed_in": "r²SCAN", "starting_structure": "a calculated one from the Alexandria database"}, "ground_state": {"method": "r²SCAN", "program": "our DFT code", "energy_above_hull_meV_per_atom": 116, "magnetic_order": "none"}, "notes_on_the_results": {"notes": ["Within 1.5 eV of the Fermi level the density of states, per eV and atom and averaged over about 0.1 eV, is highest (0.75) at −0.75 eV. It stays above half of that from −2.33 to +0.18 eV, which reaches beyond those 1.5 eV. Within 1.5 eV of the Fermi level it is lowest (0.26) at +0.30 eV."]}, "run_times": {"this_property": ["Our DFT code, r²SCAN single point with density of states, 2 runs (14 atoms, 180 k-points, 880-point k-mesh for the density of states): 48 to 53 s each on 16 vCPUs (AMD EPYC).", "Of these, the runs added for the analysis of the shells (methods run: r²SCAN) used 14 vCPU-minutes.", "Of these, the runs added for the analysis of the Fermi level (methods run: r²SCAN) used 13 vCPU-minutes.", "A calculation may also rest on runs that weren't added for it."]}}